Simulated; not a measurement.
{"formula": "Sr4MgFe3O12", "space_group": "Im-3m", "property": "relaxed structure and formation energy", "method": {"name": "r²SCAN+U (U = 2.5 eV on Fe)", "program": "dft", "known_error": "On oxides and halides with a U in our tests, it missed measured formation enthalpies by 0.03 eV per atom and volumes by 1% on average. Its competing phases and elements may have used any of our builds. Put on one zero, their energies agreed within 0.13 meV per atom in nine of ten, but about one magnetic run in fifty ended in another state."}, "notes": ["A learned potential took the relaxation's first steps, and DFT finished it. No distortion of lower symmetry was looked for, except any that an order of spins or orbitals brings, so the crystal may be unstable against one.", "The hull is built from a list of measured and predicted phases of these elements, in the same method. Most of those were relaxed by a learned potential and then loosely by DFT, which in a few left the potential's cell as it was.", "The energies of the metals with a U, and of O₂, F₂ and Cl₂, each have a shift that is fitted to measured formation enthalpies.", "The states at the Fermi level are averaged over about 0.1 eV.", "A label such as O1 counts that element's sites, in the structure's order.", "The formation energy is relative to fcc Sr (ferromagnetic in r²SCAN, unlike the real metal; the moments lower that metal by about 8 meV per Sr atom), hcp Mg, Fe's fitted energy and O₂'s fitted energy.", "Our list of phases has no other structure of this formula, so none was compared.", "r²SCAN+U can choose the wrong magnetic order, or give one to a crystal that really has none."], "caution": "Some of these results are doubtful; see the notes after them.", "values": {"formation_energy_eV_per_atom": -2.287, "energy_above_hull_meV_per_atom": 25, "band_gap_eV": 0.0, "states_at_fermi_level_per_eV_per_atom": 0.27, "unenhanced_sommerfeld_coefficient_mJ_per_K2_per_mol_of_atoms": 0.63, "density_g_per_cm3": 5.32, "volume_Å3_per_atom": 11.47, "magnetic_order": "ferromagnetic", "kind_of_order_is_decided_in_this_method": true, "net_moment_μB_per_formula_unit": 11.15, "dimensions_of_bonding": 3, "is_polar": false, "nearest_neighbours_Å": {"Fe–O": 1.82, "Mg–O": 2.04, "Sr–O": 2.73}, "neighbours": {"Sr": "12 O at 2.73 Å [SrO₁₂ cuboctahedron]", "Mg": "6 O at 2.04 Å [MgO₆ octahedron]", "Fe": "6 O (2 at 1.82 and 4 at 1.93 Å) [FeO₆ octahedron]", "O1": "2 Fe at 1.93 Å (180° apart) and 4 Sr at 2.73 Å", "O2": "1 Fe at 1.82 Å, 1 Mg at 2.04 Å and 4 Sr at 2.73 Å"}, "shortest_distances_of_other_pairs_Å": {"Sr–Mg": 3.34, "Sr–Fe": 3.34, "Sr–Sr": 3.86, "Mg–Fe": 3.86, "Fe–Fe": 3.86}, "lowest_mixture_of_other_formulas": [{"formula": "SrFeO3", "space_group": "Pm-3m", "share_of_atoms": 0.75, "formation_energy_eV_per_atom": -2.236, "structure_is_from": "the Materials Project"}, {"formula": "SrO2", "space_group": "C2/c", "share_of_atoms": 0.15, "formation_energy_eV_per_atom": -2.196, "structure_is_from": "OQMD"}, {"formula": "MgO", "space_group": "Fm-3m", "share_of_atoms": 0.1, "formation_energy_eV_per_atom": -3.047, "structure_is_from": "the Materials Project"}], "energy_above_that_mixture_meV_per_atom": 25}, "structure": {"cell": {"a": 7.712}, "sites": [["Sr", "8c", 0.25, 0.25, 0.25], ["Mg", "2a", 0, 0, 0], ["Fe", "6b", 0, 0.5, 0.5], ["O", "12d", 0.25, 0, 0.5], ["O", "12e", 0.2645, 0, 0]], "relaxed_in": "r²SCAN+U (U = 2.5 eV on Fe)", "before_relaxation": {"source": "a calculated one from the Alexandria database", "space_group": "Im-3m", "cell": {"a": 7.848}, "sites": [["Sr", "8c", 0.25, 0.25, 0.25], ["Mg", "2a", 0, 0, 0], ["Fe", "6b", 0, 0.5, 0.5], ["O", "12d", 0.25, 0, 0.5], ["O", "12e", 0.2622, 0, 0]]}}, "notes_on_the_results": {"notes": ["Through its 12 O, Sr shares faces with 6 Sr, 2 Mg and 6 Fe, and corners with 12 Sr. Through its 6 O, Mg shares faces with 8 Sr, and corners with 6 Fe. Through its 6 O, Fe shares faces with 8 Sr, and corners with 2 Mg and 4 Fe (Fe–O–Fe 180°).", "The SrO₂ in the mixture lies 9 meV per atom below a measured form, which is in space group I4/mmm (COD 1010114).", "The relaxed crystal is itself among the listed phases, one from Alexandria.", "Occupations of the d shells' natural orbitals, out of 1 for each spin, with U = 2.5 eV on Fe: Fe, majority 1.00 × 3, 0.85, 0.72 and minority 0.38, 0.29, 0.21 × 2, 0.19.", "The electrons with a U may settle in several states, and this is the lowest that a search found in this cell.", "The crystal comes out as a metal with its U, which suits insulators: a U favours moments, and an order of charges or orbitals that would open a gap can be missed."]}, "run_times": {"relaxation_and_ground_state": ["The learned potential PET-OMat, first guess at the structure, which DFT may not use (20 atoms): 8 s on 4 vCPUs (AMD EPYC).", "r²SCAN+U single point, 10 runs (20 atoms, spin-polarised): from 8 s (3×3×3 k-mesh, light settings) to 27 s (256 k-points, light settings) on 4 vCPUs (AMD EPYC), summing to 2.8 min.", "r²SCAN+U single point, 6 runs (spin-polarised): from 12 s (40 atoms, 54 k-points, light settings) to 58 s (80 atoms, 64 k-points, light settings) on 16 vCPUs (AMD EPYC), summing to 2.7 min.", "r²SCAN+U search for the lowest filling of the orbitals, 2 runs (20 atoms, 3×3×3 k-mesh, spin-polarised, light settings): 11 s to 2.0 min each on 4 vCPUs (AMD EPYC).", "r²SCAN+U relaxation, 2 runs (spin-polarised): 12 s (20 atoms, 6×6×6 k-mesh, 5 steps) and 39 s (40 atoms, 5×5×5 k-mesh, 4 steps) on 16 vCPUs (AMD EPYC).", "r²SCAN+U single point (20 atoms, 5×5×5 k-mesh, light settings): 10 s on 4 vCPUs (AMD EPYC).", "r²SCAN+U single point with band energies, 2 runs (20 atoms, 8×8×8 k-mesh, spin-polarised): 12 s (bands at 4 k-points) and 20 s (bands at 50 k-points) on 16 vCPUs (AMD EPYC).", "Together these used 86 vCPU-minutes."]}}